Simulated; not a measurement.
{"formula": "PbSnVCl6", "space_group": "P-31c", "property": "magnetic ground state among collinear orders", "method": {"name": "r²SCAN+U+rVV10 (U = 1 eV on V)", "program": "dft", "known_error": "On oxides and halides with a U in our tests, it told rightly whether a magnet has a net moment or is an antiferromagnet in 158 of 184, missed measured ordered moments by 0.3 μB on average, and gave an order to 10 of 11 that really have none. Its competing phases and elements may have used any of our builds. Put on one zero, their energies agreed within 0.13 meV per atom in nine of ten, but about one magnetic run in fifty ended in another state."}, "notes": ["The moments are spins alone, and a site's is that within a sphere whose radius is about 0.4 of its atom's shortest bond.", "The values with spin–orbit coupling rest on a further run, with no atom moved and the spins started along c. All the others leave it out.", "In our tests on five chlorides and bromides, the gap in r²SCAN with a U was up to 1.5 eV too narrow.", "With spin–orbit coupling a gap in r²SCAN+U+rVV10 is usually too narrow, so it needn't be nearer the real one than the gap without."], "caution": "Some of these results are doubtful; see the notes after them.", "structure": {"cell": {"a": 6.903, "c": 11.846}, "sites": [["Pb", "2c", "1/3", "2/3", 0.25], ["Sn", "2b", 0, 0, 0], ["V", "2d", "2/3", "1/3", 0.25], ["Cl", "12i", 0.0412, 0.3696, 0.6262]], "relaxed_in": "r²SCAN+U+rVV10 (U = 1 eV on V)", "starting_structure": "a calculated one from the Alexandria database"}, "values": {"magnetic_order": "ferromagnetic", "kind_of_order_is_decided_in_this_method": false, "net_moment_μB_per_formula_unit": 3.0, "magnetisation_T": 0.14, "site_moments_μB": {"V": 2.5}, "with_spin_orbit": {"sizes_of_spin_moments_μB": {"V": 2.5}, "net_spin_moment_μB_per_formula_unit": 3.0}, "without_it_on_the_same_k_points": {"sizes_of_spin_moments_μB": {"V": 2.5}, "net_spin_moment_μB_per_formula_unit": 3.0}, "list_of_orders": [{"order": "spins opposed in 2/3 of the V–V pairs at 6.90 Å and 1/3 at 7.14 Å", "energy_meV_per_magnetic_atom": -0.1}, {"order": "spins opposed in 2/3 of the V–V pairs at 6.90 Å and half at 7.14 Å", "energy_meV_per_magnetic_atom": -0.1}, {"order": "spins opposed in 2/3 of the V–V pairs at 6.90 Å and 2/3 at 7.14 Å", "energy_meV_per_magnetic_atom": 0.0}, {"order": "spins opposed in none of the V–V pairs at 6.90 Å and half at 7.14 Å", "energy_meV_per_magnetic_atom": 0.0}, {"order": "parallel spins", "energy_meV_per_magnetic_atom": 0}]}, "ground_state": {"method": "r²SCAN+U+rVV10", "program": "dft", "energy_above_hull_meV_per_atom": 72}, "notes_on_the_results": {"notes": ["By their coarse meshes of k-points, the list's energies can be several meV off.", "The lowest orders that were compared lie within 1 meV per magnetic atom of each other, so in this method the crystal would order only below about 10 K, if at all, unless other pairs of spins couple more strongly.", "The magnetic order is undecided, since the lowest states are too close to rank with confidence. One of them has opposed spins and no net moment, and the values are for another.", "This is the lowest state found from seven collinear starts. The list's distances and energies, per V, are from rougher runs with fewer k-points, on the structure relaxed from parallel spins. The differences below zero are too small for those runs to tell, and the lowest had no final run. The gap depends on the order: in r²SCAN+U+rVV10 and on the same k-points, another state, with opposed spins and no net moment, has a gap that is 0.12 eV wider. The list leaves out further states, from 0.0 up."]}}